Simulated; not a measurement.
{"series": "Ions by the loss of Br from SnClBrₙ, in the gas", "what_changes": "the number of Br ligands, n", "about": "These values are gathered from the members' own records, and the series may have further members that aren't given here. A pair of members is compared in the methods that have both. The methods disagree on it if two put it in opposite orders, each by more than any stated margin, and it's otherwise too close to tell if one is within that margin. Signs are counted likewise. A percentage is null where the mean size is within the margin. Agreement between methods doesn't show that they're right.", "quantities": [{"quantity": "the threshold at 0 K of dissociative attachment, with the electron on what is lost, in eV", "methods_and_checks": ["A threshold is the least energy that an electron has to bring for the parts at rest, with no barrier or resonance calculated, and a negative one means that the step gives out energy. Single points in PySCF, in a triple-zeta basis with diffuse functions (quadruple zeta for CCSD(T)), on ωB97X-D3(BJ) structures, with a shared spin–orbit shift and, unless the value is vertical, zero-point energy. A member may never have been made. Each ion has the lowest form that any start reached. Other isomers weren't searched for, and may lie lower. Thresholds of attachment aren't checked against measurements."], "members": [{"member": "e⁻ + SnClBr → SnCl + Br⁻", "ωB97M-V": 0.04, "PBE0-D3(BJ)": 0.13, "r²SCAN-D4": 0.13, "B2GP-PLYP-D3(BJ)": 0.16, "CCSD(T)": 0.07}, {"member": "e⁻ + SnClBr2 → SnClBr + Br⁻", "ωB97M-V": -1.91, "PBE0-D3(BJ)": -1.77, "r²SCAN-D4": -1.74, "B2GP-PLYP-D3(BJ)": -1.9, "CCSD(T)": -1.95}, {"member": "e⁻ + SnClBr3 → SnClBr2 + Br⁻", "ωB97M-V": -0.33, "PBE0-D3(BJ)": -0.33, "r²SCAN-D4": -0.41, "B2GP-PLYP-D3(BJ)": -0.28, "CCSD(T)": -0.27}], "agreement": {"margin": 0.05, "all methods": {"on_each_member's_sign": {"agree": 2, "disagree": 0, "too_close_to_tell": 1}, "on_each_pair's_order": {"agree": 3, "disagree": 0}}, "PBE0-D3(BJ) against ωB97M-V": {"on_each_member's_sign": {"agree": 2, "disagree": 0, "too_close_to_tell": 1}, "on_each_pair's_order": {"agree": 3, "disagree": 0}, "mean_difference": 0.0767, "mean_absolute_difference_as_percent_of_the_mean_size": 10.1, "mean_absolute_difference_in_changes_between_members_as_percent_of_their_mean_size": 7.2}, "r²SCAN-D4 against ωB97M-V": {"on_each_member's_sign": {"agree": 2, "disagree": 0, "too_close_to_tell": 1}, "on_each_pair's_order": {"agree": 3, "disagree": 0}, "mean_difference": 0.06, "mean_absolute_difference_as_percent_of_the_mean_size": 14.9, "mean_absolute_difference_in_changes_between_members_as_percent_of_their_mean_size": 12.8}, "B2GP-PLYP-D3(BJ) against ωB97M-V": {"on_each_member's_sign": {"agree": 2, "disagree": 0, "too_close_to_tell": 1}, "on_each_pair's_order": {"agree": 3, "disagree": 0}, "mean_difference": 0.06, "mean_absolute_difference_as_percent_of_the_mean_size": 7.9, "mean_absolute_difference_in_changes_between_members_as_percent_of_their_mean_size": 5.6}, "CCSD(T) against ωB97M-V": {"on_each_member's_sign": {"agree": 2, "disagree": 0, "too_close_to_tell": 1}, "on_each_pair's_order": {"agree": 3, "disagree": 0}, "mean_difference": 0.0167, "mean_absolute_difference_as_percent_of_the_mean_size": 5.7, "mean_absolute_difference_in_changes_between_members_as_percent_of_their_mean_size": 5.1}}}, {"quantity": "the threshold at 0 K of dissociative ionisation, in eV", "methods_and_checks": ["A threshold is the least energy that an electron has to bring for the parts at rest, with no barrier or resonance calculated, and a negative one means that the step gives out energy. Single points in PySCF, in a triple-zeta basis with diffuse functions (quadruple zeta for CCSD(T)), on ωB97X-D3(BJ) structures, with a shared spin–orbit shift and, unless the value is vertical, zero-point energy. A member may never have been made. Each ion has the lowest form that any start reached. Other isomers weren't searched for, and may lie lower. The check that follows covers only the members that are marked as within it. On 16 measured thresholds of dissociative ionisation (of halomethanes, three hydrides and three carbonyls), ωB97M-V is off by a mean of 0.25 eV (2.1%), which passes the limit of 3% that was set beforehand, as do its trends."], "members": [{"member": "e⁻ + SnClBr → SnCl⁺ + Br + 2 e⁻", "ωB97M-V": 10.43, "PBE0-D3(BJ)": 10.59, "r²SCAN-D4": 10.69, "B2GP-PLYP-D3(BJ)": 10.52, "CCSD(T)": 10.49}, {"member": "e⁻ + SnClBr2 → SnClBr⁺ + Br + 2 e⁻", "ωB97M-V": 11.02, "PBE0-D3(BJ)": 11.09, "r²SCAN-D4": 11.17, "B2GP-PLYP-D3(BJ)": 11.05, "CCSD(T)": 11.06}, {"member": "e⁻ + SnClBr3 → SnClBr2⁺ + Br + 2 e⁻", "ωB97M-V": 11.29, "PBE0-D3(BJ)": 11.33, "r²SCAN-D4": 11.39, "B2GP-PLYP-D3(BJ)": 11.32, "CCSD(T)": 11.34}], "agreement": {"margin": 0.05, "all methods": {"on_each_member's_sign": {"agree": 3, "disagree": 0}, "on_each_pair's_order": {"agree": 3, "disagree": 0}}, "PBE0-D3(BJ) against ωB97M-V": {"on_each_member's_sign": {"agree": 3, "disagree": 0}, "on_each_pair's_order": {"agree": 3, "disagree": 0}, "mean_difference": 0.09, "mean_absolute_difference_as_percent_of_the_mean_size": 0.8, "mean_absolute_difference_in_changes_between_members_as_percent_of_their_mean_size": 14.0}, "r²SCAN-D4 against ωB97M-V": {"on_each_member's_sign": {"agree": 3, "disagree": 0}, "on_each_pair's_order": {"agree": 3, "disagree": 0}, "mean_difference": 0.17, "mean_absolute_difference_as_percent_of_the_mean_size": 1.6, "mean_absolute_difference_in_changes_between_members_as_percent_of_their_mean_size": 18.6}, "B2GP-PLYP-D3(BJ) against ωB97M-V": {"on_each_member's_sign": {"agree": 3, "disagree": 0}, "on_each_pair's_order": {"agree": 3, "disagree": 0}, "mean_difference": 0.05, "mean_absolute_difference_as_percent_of_the_mean_size": 0.5, "mean_absolute_difference_in_changes_between_members_as_percent_of_their_mean_size": 7.0}, "CCSD(T) against ωB97M-V": {"on_each_member's_sign": {"agree": 3, "disagree": 0}, "on_each_pair's_order": {"agree": 3, "disagree": 0}, "mean_difference": 0.05, "mean_absolute_difference_as_percent_of_the_mean_size": 0.5, "mean_absolute_difference_in_changes_between_members_as_percent_of_their_mean_size": 2.3}}}, {"quantity": "the threshold at 0 K of dissociative attachment, with the electron on what remains, in eV", "methods_and_checks": ["A threshold is the least energy that an electron has to bring for the parts at rest, with no barrier or resonance calculated, and a negative one means that the step gives out energy. Single points in PySCF, in a triple-zeta basis with diffuse functions (quadruple zeta for CCSD(T)), on ωB97X-D3(BJ) structures, with a shared spin–orbit shift and, unless the value is vertical, zero-point energy. A member may never have been made. Each ion has the lowest form that any start reached. Other isomers weren't searched for, and may lie lower. Thresholds of attachment aren't checked against measurements."], "members": [{"member": "e⁻ + SnClBr → SnCl⁻ + Br", "ωB97M-V": 1.97, "PBE0-D3(BJ)": 2.02, "r²SCAN-D4": 2.01, "B2GP-PLYP-D3(BJ)": 2.09, "CCSD(T)": 1.97}, {"member": "e⁻ + SnClBr2 → SnClBr⁻ + Br", "ωB97M-V": -0.34, "PBE0-D3(BJ)": -0.18, "r²SCAN-D4": -0.12, "B2GP-PLYP-D3(BJ)": -0.29, "CCSD(T)": -0.34}, {"member": "e⁻ + SnClBr3 → SnClBr2⁻ + Br", "ωB97M-V": -1.13, "PBE0-D3(BJ)": -1.01, "r²SCAN-D4": -1.01, "B2GP-PLYP-D3(BJ)": -1.12, "CCSD(T)": -1.09}], "agreement": {"margin": 0.05, "all methods": {"on_each_member's_sign": {"agree": 3, "disagree": 0}, "on_each_pair's_order": {"agree": 3, "disagree": 0}}, "PBE0-D3(BJ) against ωB97M-V": {"on_each_member's_sign": {"agree": 3, "disagree": 0}, "on_each_pair's_order": {"agree": 3, "disagree": 0}, "mean_difference": 0.11, "mean_absolute_difference_as_percent_of_the_mean_size": 9.6, "mean_absolute_difference_in_changes_between_members_as_percent_of_their_mean_size": 3.5}, "r²SCAN-D4 against ωB97M-V": {"on_each_member's_sign": {"agree": 3, "disagree": 0}, "on_each_pair's_order": {"agree": 3, "disagree": 0}, "mean_difference": 0.127, "mean_absolute_difference_as_percent_of_the_mean_size": 11.0, "mean_absolute_difference_in_changes_between_members_as_percent_of_their_mean_size": 5.8}, "B2GP-PLYP-D3(BJ) against ωB97M-V": {"on_each_member's_sign": {"agree": 3, "disagree": 0}, "on_each_pair's_order": {"agree": 3, "disagree": 0}, "mean_difference": 0.06, "mean_absolute_difference_as_percent_of_the_mean_size": 5.2, "mean_absolute_difference_in_changes_between_members_as_percent_of_their_mean_size": 3.5}, "CCSD(T) against ωB97M-V": {"on_each_member's_sign": {"agree": 3, "disagree": 0}, "on_each_pair's_order": {"agree": 3, "disagree": 0}, "mean_difference": 0.0133, "mean_absolute_difference_as_percent_of_the_mean_size": 1.2, "mean_absolute_difference_in_changes_between_members_as_percent_of_their_mean_size": 1.3}}}]}